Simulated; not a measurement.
{"formula": "Hf2Co2Ga", "space_group": "P4/mbm", "property": "magnetic ordering temperature, exchange couplings and magnons", "method": {"name": "r²SCAN linear response, with a classical Monte Carlo", "program": "The DFT code and UppASD 6.0.2"}, "notes": ["These values belong to the calculated collinear order, which may well not be the real one, and another order would have others.", "The spins are turned slightly, with all the electrons free to relax, and the energy is mapped on E = −Σ J e·e over pairs of unit vectors, so a positive J favours parallel spins.", "The model leaves out anisotropy, which can hold a collinear order against a small gain.", "The Curie–Weiss temperature is much rougher than an ordering temperature, and can have the wrong sign where couplings compete.", "A coupling's neighbours are the number of such pairs that an atom of its first site has, on average.", "The values leave out spin–orbit coupling.", "The remaining notes are on the crystal's structure and ground state.", "r²SCAN puts the magnetic metals Cr, Fe and Co too low in energy beside many of their compounds, so one that has been made can seem unstable, most of all where that element is among its competing phases.", "r²SCAN can give a metal moments that are too large, or that the real one lacks, and can choose the wrong order."], "caution": "Some of these results are doubtful; see the notes after them.", "values": {"neel_temperature_K": 222, "mean_field_temperature_K": 657, "curie_weiss_temperature_K": 389, "model_keeps_the_order": false, "magnon_bandwidth_meV": null, "mean_spins_with_what_they_induce_μB": {"Co": 0.97}, "chief_couplings": [{"pair": "Co–Co", "distance_Å": 2.35, "neighbours": 1, "spins": "parallel", "J_meV": 102.9}, {"pair": "Co–Co", "distance_Å": 3.3, "neighbours": 2, "spins": "parallel", "J_meV": 26.4}, {"pair": "Co–Co", "distance_Å": 3.91, "neighbours": 4, "spins": "opposed", "J_meV": -6.2}, {"pair": "Co–Co", "distance_Å": 4.05, "neighbours": 2, "spins": "parallel", "J_meV": -9.3}, {"pair": "Co–Co", "distance_Å": 5.11, "neighbours": 8, "spins": "opposed", "J_meV": -3.0}, {"pair": "Co–Co", "distance_Å": 6.59, "neighbours": 2, "spins": "parallel", "J_meV": 5.6}]}, "structure": {"cell": {"a": 6.929, "c": 3.297}, "sites": [["Hf", "4g", 0.1777, 0.6777, 0], ["Co", "4h", 0.3803, 0.8803, 0.5], ["Ga", "2b", 0, 0, 0.5]], "relaxed_in": "r²SCAN", "starting_structure": "a calculated one from the Alexandria database"}, "ground_state": {"method": "r²SCAN", "program": "dft", "energy_above_hull_meV_per_atom": 112, "magnetic_order": "antiferromagnetic"}, "notes_on_the_results": {"notes": ["In this calculation it is a metal.", "All of one atom's couplings add up to: Co +169 meV. In such a sum each counts as positive where it favours this order. The model fades them out between 12 and 24 Å, and each sum is of the faded ones, though the chief couplings are given whole. In the model, parallel spins lie 34 meV per spin above this order, with the structure held.", "Cooled in UppASD, the model ends in a spiral or canted state, 0.43 meV per spin below this order. That gain is 0.5% of the cooled state's energy. In that state the Co–Co pairs at 3.91 Å that are opposed in this order have a mean cosine of −0.76, and the Co–Co pairs at 5.11 Å that are opposed in this order have a mean cosine of −0.76.", "In a classical Monte Carlo (UppASD) the cooled state orders at 222 K, against 657 K in mean field. That state isn't the collinear order that was calculated, but is nearly level with it and has no net moment either, so its temperatures are taken for the crystal's. Moments this small change their size as they turn, which the model leaves out, so the temperatures may be wrong by a factor of two or more.", "The response is on a k-mesh of 735 points, with a smearing of 0.1 eV.", "A metal's distant couplings converge slowly. In our test on 142 metals of up to 16 atoms, by the force theorem, a k-mesh 1.5 times as fine, with the couplings faded out by 36 Å, changed the mean-field temperature by a median 1%. It changed those stiffnesses and magnon speeds that we would give as values by a median 3%, and one in ten by over 14%, and it reversed the order's stability against small turns in 9 of the metals.", "The remaining notes are on the crystal's structure and ground state.", "Another structure of this formula, one from Alexandria in space group Immm, lies 34 meV per atom below the crystal."]}, "run_times": {"this_property": ["r²SCAN single point (10 atoms, 90 k-points, spin-polarised, light settings): 7 s on 4 vCPUs (AMD EPYC).", "r²SCAN single point with exchange couplings (10 atoms, 735 k-points, spin-polarised): 5.8 min on 16 vCPUs (Intel Xeon).", "UppASD, classical Heisenberg Monte Carlo temperature scan with the model's ground state (4 spins and 2,942 couplings per cell, supercells of some thousands of spins): 8.9 min on 4 vCPUs (AMD EPYC).", "Together these used 2.1 vCPU-hours."]}}